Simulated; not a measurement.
{"formula": "LuCr4Am3O12", "space_group": "Pm", "property": "altermagnetism and spin splitting", "method": {"name": "r²SCAN+U (U = 1 eV on Cr)", "program": "dft", "known_error": "Its classing of a given order agreed with a second analysis for all 137 antiferromagnets in our tests, so it is as sure as the calculated order and structure."}, "notes": ["These values belong to the calculated collinear order, which may well not be the real one, and another order would have others.", "The values leave out spin–orbit coupling.", "The remaining notes are on the crystal's structure and ground state.", "Nearly all the compounds of Am from which the hull is built are copies of like elements' compounds, so a missing competing phase is likelier than usual.", "A partly filled 5f shell has several states in r²SCAN, and a calculation can end in one that is up to 0.1 eV per atom above the lowest, with another gap and another ranking of the magnetic orders. In our tests against measurement, r²SCAN bound trivalent americium too weakly, by about 0.8 eV for each Am atom, and tetravalent by 0.4. So it can make americium divalent where it really isn't.", "The moments on americium are the spins alone, without the orbital moment. In trivalent americium, the usual kind, the orbital moment cancels the spin, so americium may really have no moment.", "r²SCAN puts the filled 5f levels of americium too high and the empty ones too low, so the real gap may be much wider than r²SCAN's, as it was by 1.5 to 2 eV in our tests of three dioxides.", "With spin–orbit coupling a gap in r²SCAN+U is usually too narrow, so it needn't be nearer the real one than the gap without.", "r²SCAN+U can choose the wrong magnetic order, or give one to a crystal that really has none."], "caution": "The crystal's structure or ground state is in some doubt; see the notes after the results.", "structure": {"cell": {"a": 5.338, "b": 7.666, "c": 5.51, "beta": 90}, "sites": [["Lu", "1a", 0.0108, 0, 0.004], ["Cr", "2c", 0.022, 0.2474, 0.5656], ["Cr", "2c", 0.5197, 0.246, 0.0681], ["Am", "1a", 0.5294, 0, 0.5172], ["Am", "1b", 0.0289, 0.5, 0.1104], ["Am", "1b", 0.5141, 0.5, 0.6136], ["O", "1a", 0.1031, 0, 0.6085], ["O", "1a", 0.4129, 0, 0.0868], ["O", "1b", 0.6008, 0.5, 0.0513], ["O", "1b", 0.9415, 0.5, 0.5415], ["O", "2c", 0.2166, 0.2887, 0.8692], ["O", "2c", 0.3311, 0.2868, 0.374], ["O", "2c", 0.7218, 0.2064, 0.7704], ["O", "2c", 0.8338, 0.1961, 0.257]], "relaxed_in": "r²SCAN+U (U = 1 eV on Cr)", "starting_structure": "a guess, made by putting other elements into another crystal's structure, with its cell estimated from like compounds, by learned potentials and a fit to DFT's volumes"}, "values": {"is_altermagnet": false, "largest_spin_moment_within_a_sphere_μB": 5.39}, "ground_state": {"method": "r²SCAN+U", "program": "dft", "energy_above_hull_meV_per_atom": 13, "magnetic_order": "antiferromagnetic", "kind_of_order_is_decided_in_this_method": false}, "notes_on_the_results": {"notes": ["In the calculated order, spins are opposed in all of the Am1–Cr2 pairs at 3.11 Å and in all of the Am2–Cr1 pairs at 3.17 Å. An element's sites are numbered as they come in the structure. The real crystal's pattern can be another.", "It isn't an altermagnet, since a translation takes one spin's atoms to the other's, which makes the two spins' bands the same at every k-point. None of the orders that were searched is one.", "The remaining notes are on the crystal's structure and ground state.", "The magnetic order is undecided, since the lowest states are too close to rank with confidence.", "The ground state's band edges weren't searched for again with spin–orbit coupling, so its gap with that may be too wide."]}}